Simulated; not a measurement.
{"formula": "AuSn4", "space_group": "Ccce", "property": "a calculation that gave no result", "of": {"calculation": "a search for hops in a learned potential", "settings": {"ion": "Sn", "by": "vacancy"}}, "method": {"name": "a search for hops in a learned potential, for the crystal as relaxed in r²SCAN", "program": "UPET 0.3.1, and the DFT code"}, "notes": ["The remaining notes are on the crystal's structure and ground state.", "r²SCAN puts grey tin, the reference for Sn, about 0.1 eV per atom too far below white tin, the metal (against the real difference in Mehl et al., arXiv:2010.07168). So a metal's formation energy can be about 0.1 eV too high for each Sn atom, as our fit to measured intermetallics also finds, with a wide scatter. That changes its energy above the hull only where elemental Sn is a competing phase."], "caution": "Some of these results are doubtful; see the notes after them.", "structure": {"origin_choice": 2, "cell": {"a": 6.577, "b": 11.853, "c": 6.538}, "sites": [["Au", "4a", 0, 0.25, 0.25], ["Sn", "16i", 0.1647, 0.1194, 0.5852]], "relaxed_in": "r²SCAN", "starting_structure": "a measured one from the Crystallography Open Database"}, "ground_state": {"method": "r²SCAN", "program": "dft", "energy_above_hull_meV_per_atom": 85, "magnetic_order": "none"}, "notes_on_the_results": {"notes": ["No barrier is given for Sn by vacancies in all three directions, since the search in the learned potential failed to reach the saddle of a hop that may decide the barrier, and a second search, in PET-OMat, gave no sound path either. So DFT had no sound path to calculate. The search ran in the learned potential PET-MAD, in a supercell of 60 atoms that repeats every 11.9 Å, with the crystal's lattice held. The vacancy and its saddles were then relaxed again in a cell of 300 atoms (19.7 Å), whose energies are given. The vacancy is lowest on a single site. It is 0.17 eV higher when split, with one Sn between two empty sites that lie 3.46 Å apart (that Sn has 1 Au at 2.74 Å and 3 Sn at 2.94 to 3.05 Å). Energies are counted from the vacancy's lowest form. The vacancy's lowest hops are one from the plain vacancy to the plain vacancy, of 3.04 Å in the ab plane, with its saddle at 0.18 eV; one from the plain vacancy to the split vacancy, of 1.84 Å, at 0.19 eV; one from the plain vacancy to the split vacancy, of 1.70 Å, at 0.20 eV; one from the plain vacancy to the split vacancy, in which 2 atoms move together, by 3.04 and 1.70 Å, at 0.31 eV; one from the plain vacancy to the plain vacancy, of 3.06 Å along ⟨101⟩, at 0.36 eV. Of 40 candidate hops, 34 were followed to a saddle, and 24 of those proved to be several hops in a row. As the potential relaxes them, without DFT, the hops that it followed to a saddle cross the crystal in all three directions at 0.77 eV, which is at best an upper limit. That figure doesn't count as a value. Halfway along, and roughly relaxed by the potential in the smaller cell, one hop whose saddle wasn't reached lies at 0.84 eV. The search broke down there, so that is no result. The search was then repeated with PET-OMat as the potential. As the potential relaxes them, without DFT, the hops that it followed to a saddle cross the crystal in all three directions at 0.66 eV, which fails a check and may be far off. That figure doesn't count as a value. Every barrier, place, length and energy here, but the perfect crystal's, comes from structures that the learned potential relaxed and DFT didn't. Fixed settings of the search for hops, unless a run says otherwise: BFGS relaxes the defect's forms to 0.015 eV/Å or for 150 steps, whichever comes first. A band starts with 5 to 9 images between its ends, and has springs of 1 eV/Å² and the improved tangent. FIRE moves it to 0.3 eV/Å or for 25 steps, and then, with its top image climbing and looser limits for the others, to 0.04 eV/Å or for 80 steps. A band that passes a resting place is split there. A top image that hasn't settled is then moved on its own, by BFGS. A hop is given up if its ends relax to other places, if over 0.12 eV/Å is left on its top image, or if an atom jumps over 2.2 Å between images. In a larger cell BFGS relaxes each form and saddle to 0.01 eV/Å or for 110 steps, with a saddle kept from moving along its band. Any band still running 120 minutes into the search is stopped, and so is any relaxation at 180 minutes. In the supercell the potential has 0.21 eV for the saddle that limits its own easiest path, and on the same structures, with no atom moved, a second potential, PET-OMat, has 0.24 eV.", "In hindsight, the atoms don't move in step in the hop whose moves are 3.04 and 1.70 Å, though they're said to move together. At the top of its path, at least one of them has under a third of the fastest one's pace, for the length of its move.", "The remaining notes are on the crystal's structure and ground state.", "The crystal's relaxation began in space group Aea2 with 10 atoms in the primitive cell, and ended within 0.03 Å of the higher symmetry of space group Ccce."]}, "run_times": {"this_calculation": ["The learned potential PET-MAD, relaxations and nudged elastic bands for a vacancy's hops (59 atoms, at least 34 paths, minima and saddles relaxed again with 299 atoms): 26 min on 16 vCPUs (AMD EPYC).", "The learned potential PET-OMat, relaxations and nudged elastic bands for a vacancy's hops (59 atoms, at least 9 paths, minima and saddles relaxed again with 299 atoms): 3.2 min on 16 vCPUs (AMD EPYC).", "Together these used 7.8 vCPU-hours."]}}